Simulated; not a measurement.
{"formula": "Fr2OsO2F4", "space_group": "C2/m", "property": "electric field gradients and quadrupole couplings", "method": {"name": "r²SCAN", "program": "dft", "known_error": "These runs use's own PAW data, which differ from the ground state's."}, "notes": ["The gradients are for atoms at rest. Vzz is the tensor's principal value of largest size. A coupling is the size of eQVzz/h, for the isotope's tabulated quadrupole moment Q (Stone, IAEA, INDC(NDS)-0833, 2021).", "Spin–orbit coupling is left out, which can move the gradients at and beside Os. In our tests it moved some heavy elements' by next to nothing, and Bi's in Bi₂Se₃ by over half.", "We haven't compared a gradient at Fr and Os with measurement, so the known error doesn't cover it.", "The remaining notes are on the crystal's structure and ground state.", "Nearly all the compounds of Fr from which the hull is built are copies of like elements' compounds, so a missing competing phase is likelier than usual.", "The gap in r²SCAN is typically 20 to 30% too narrow, by our tests."], "caution": "Some of these results are doubtful; see the notes after them.", "structure": {"cell": {"a": 10.926, "b": 6.477, "c": 5.08, "beta": 90.34}, "sites": [["Fr", "4i", 0.335, 0, 0.7012], ["Os", "2a", 0, 0, 0], ["O", "4i", 0.1263, 0, 0.2095], ["F", "8j", 0.0771, 0.2249, 0.7936]], "relaxed_in": "r²SCAN", "starting_structure": "a guess, made by putting other elements into another crystal's structure, with its cell estimated from like compounds, by learned potentials and a fit to DFT's volumes"}, "values": {"sites": {"Fr": {"Vzz_1e21_V_per_m2": 5.13, "asymmetry": 1.0}, "Os": {"Vzz_1e21_V_per_m2": -47.8, "asymmetry": 0.02, "Vzz_axis": "towards a neighbouring O", "isotope": "189Os", "quadrupole_coupling_size_MHz": 995, "highest_NQR_line_MHz": 497}, "O": {"Vzz_1e21_V_per_m2": -7.43, "asymmetry": 0.03, "isotope": "17O", "quadrupole_coupling_size_MHz": 4.6, "highest_NQR_line_MHz": 1.38}, "F": {"Vzz_1e21_V_per_m2": 16.2, "asymmetry": 0.19}}}, "ground_state": {"method": "r²SCAN", "program": "dft", "energy_above_hull_meV_per_atom": 0, "magnetic_order": "none"}, "notes_on_the_results": {"notes": ["By Löwdin's projections in the DFT code, Os's d orbitals hold 5.56 electrons, and dxy + dx²−y² − (dxz + dyz)/2 − dz² is +0.79, with z along the axis of Vzz. These counts move charge from anions to cations, so they compare only between sites with like neighbours, and to about 0.03 electron. A positive imbalance makes Vzz more positive, but uneven p orbitals, which aren't counted, often outweigh it.", "Where the asymmetry is near 1, Vzz's sign and axis say little."]}, "run_times": {"this_property": ["r²SCAN single point with electric field gradients (9 atoms, 216 k-points): 12 s on 4 vCPUs (Intel Xeon).", "r²SCAN single point (9 atoms, 216 k-points): 27 s on 4 vCPUs (Intel Xeon).", "Together these used 2.6 vCPU-minutes."]}}